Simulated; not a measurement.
{"material": "amorphous Ta₈₂Si₁₈ oxide", "nominal_atomic_percent": {"O": 70.67, "Si": 5.28, "Ta": 24.05}, "how_its_cells_were_made": "The learned potential PET-MAD-S 1.6 cooled 6 melts of about 100 atoms (starting temperature 4100 to 4500 K) at 90 to 98 K/ps, with its pressure corrected to DFT's, to 45% of their starting temperature, and then to 300 K in a few ps. VASP, in r²SCAN+rVV10 without spin, then relaxed each glass's atoms and volume at 0 K. Springs kept the hot anions from pairing. So fast a quench leaves more disorder than a real glass has, and the composition may really crystallise or unmix.", "cell": "Number 4 of 6. One cell's values scatter about the glass's.", "atoms_in_the_cell": {"O": 70, "Si": 5, "Ta": 24}, "structure": {"method": "A learned potential's quench, last relaxed in r²SCAN+rVV10 by our DFT code.", "cubic_cell_side_angstrom": 11.4, "positions_angstrom": {"O": [[0.04, 3.71, 6.5], [7.03, 11.23, 0.58], [10.9, 8.86, 1.22], [2.27, 1.52, 10.89], [5.86, 6.36, 9.91], [7.52, 3.48, 2.65], [1.37, 7.95, 5.98], [10.59, 4.24, 9.95], [1.98, 7.5, 0.15], [1.88, 1.54, 6.8], [4.58, 1.13, 0.49], [2.22, 10.48, 7.34], [1.13, 8.57, 3.26], [1.14, 10.55, 10.14], [3.41, 4.04, 0.63], [1.28, 2.63, 1.76], [9.54, 2.59, 8.11], [9.96, 8.82, 3.84], [9.65, 1.92, 2.29], [7.24, 5.92, 1.4], [6.73, 6.97, 5.04], [6.49, 1.21, 9.83], [4.07, 4.63, 6.34], [8.06, 4.32, 9.47], [3.56, 10.95, 4.87], [8.61, 11.35, 8.67], [5.87, 8.84, 1.0], [0.46, 5.91, 4.53], [8.5, 2.03, 5.18], [4.87, 7.5, 7.19], [3.6, 8.56, 9.3], [10.51, 0.88, 6.54], [9.99, 4.21, 3.71], [5.36, 3.44, 9.03], [7.12, 9.21, 3.99], [0.28, 2.13, 4.1], [11.33, 10.89, 2.93], [3.63, 7.05, 4.83], [11.37, 0.78, 0.45], [8.79, 6.46, 3.5], [4.04, 2.61, 2.92], [7.8, 7.78, 10.79], [2.38, 6.1, 2.64], [6.18, 1.33, 3.67], [9.31, 10.49, 11.06], [4.34, 1.26, 8.1], [5.46, 10.14, 9.95], [8.28, 11.35, 2.93], [6.85, 1.88, 7.4], [0.3, 1.45, 9.23], [5.21, 4.91, 4.14], [10.72, 9.8, 7.1], [8.92, 8.01, 6.39], [10.39, 6.81, 10.92], [4.22, 1.83, 5.38], [8.21, 10.79, 6.32], [3.29, 9.96, 0.23], [7.09, 8.88, 8.2], [5.23, 10.71, 2.4], [2.77, 0.58, 2.37], [1.02, 8.19, 8.96], [9.03, 2.13, 10.65], [6.5, 5.35, 7.09], [0.99, 5.14, 0.21], [2.16, 4.02, 4.41], [8.41, 8.8, 1.55], [9.65, 8.79, 9.28], [9.85, 4.77, 0.98], [4.85, 10.38, 7.09], [4.44, 6.55, 0.65]], "Si": [[5.73, 1.9, 8.6], [11.11, 9.28, 2.78], [0.92, 0.71, 10.55], [9.34, 3.31, 9.56], [10.85, 5.3, 11.19]], "Ta": [[4.27, 0.65, 3.48], [9.5, 8.52, 11.23], [0.2, 2.02, 7.43], [8.54, 1.11, 6.88], [5.21, 9.03, 8.26], [11.37, 1.28, 2.32], [8.38, 7.93, 4.6], [7.19, 9.97, 2.26], [3.96, 3.65, 4.71], [0.23, 3.93, 4.64], [5.15, 6.22, 5.72], [6.27, 7.08, 0.33], [3.02, 2.26, 1.11], [7.96, 1.76, 3.42], [1.81, 7.14, 4.25], [3.49, 0.37, 6.63], [2.69, 5.82, 0.88], [8.7, 4.92, 2.43], [0.98, 9.09, 7.36], [8.17, 0.45, 10.5], [5.0, 10.72, 0.28], [6.43, 4.95, 8.84], [2.18, 8.93, 10.42], [8.86, 9.42, 7.72]]}}, "density": {"method": "The volume that VASP's r²SCAN+rVV10 gave after the learned potential's quench.", "known_error": "It was 4% from the measured density (root mean square) in 45 oxide glasses and dense films.", "g_per_cm3": 6.28}, "thermal_conductivity": {"method": "Calculated by the harmonic theory of Allen and Feldman, in r²SCAN+rVV10 without spin, by our plane-wave PAW DFT code. That relaxed the cell's atoms again at its volume, to 0.003 eV/Å, and found its force constants by perturbation theory, at 500 eV and Γ. They were interpolated to 4×4×4 wavevectors, with the long-ranged forces of the Born charges. A mode's diffusivity sums its couplings to the others by the heat flux, and we gave that sum's delta function a Gaussian's standard deviation of 1.1 meV, which is four spacings of the lower half of the modes. The modes have Bose–Einstein statistics, and the structure is frozen at every temperature. Anharmonicity, the long free paths of sound waves, any electrons' heat and a film's interfaces are left out.", "known_error": "It usually reads low, and it failed its check on films. For about 55 bulk oxide glasses at room temperature, it gave a median 0.8 of the measured value, and 0.65 to 1.1 for eight in ten. About a quarter of those were measured as diffusivities, which we multiplied by our own heat capacities. For 19 oxide and nitride films the median was 0.8 too, but that range was 0.5 to 1.6, and it predicted the changes between one laboratory's films no better than assuming none. In–Zn and In–Ga–Zn oxides read 0.45 to 0.75, and no oxide of Hf or Zr could be checked. Other temperatures are nearly unchecked, and the cold values can be much lower still, as Si₃N₄'s was at 100 K.", "at_300_k_w_per_m_k": 0.638, "along_x_y_and_z_at_300_k_w_per_m_k": [0.659, 0.644, 0.611], "by_temperature_w_per_m_k": {"100 K": 0.354, "150 K": 0.465, "200 K": 0.54, "250 K": 0.596, "300 K": 0.638, "400 K": 0.696, "500 K": 0.732, "600 K": 0.755}}, "dielectric_response": {"method": "Perturbation theory in r²SCAN+rVV10 by our DFT code, on a shifted 2×2×2 mesh, with the ions' part from the harmonic modes at Γ. One soft mode can dominate that part in a cell.", "known_error": "These weren't themselves checked against measurements. In 356 oxide cells both constants were a median 2% above those of a method in VASP, whose static constant erred by about 25% against measured oxides. That one was 1.6 to 1.8 times too high for five of nine films with much La or Zr, and only 0.4 to 0.6 of the four highest measured constants, those of Nb₂O₅, SrTa₂O₆, LaLuO₃ and a bismuth borate.", "electronic_dielectric_constant": 3.72, "static_dielectric_constant": 13.0, "mean_born_charges_e": {"O": -2.36, "Si": 4.18, "Ta": 6.01}}, "run_times": ["r²SCAN+rVV10 relaxation, perturbation theory with a field and Allen–Feldman sums in our DFT code (99 atoms): 615 s on 16 vCPUs (AMD EPYC)."]}